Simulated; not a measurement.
{"formula": "Ta3N5", "space_group": "Cmcm", "property": "the band gap as a Kohn–Sham gap plus an explicit derivative discontinuity", "method": {"name": "the GLLB-SC potential, starting from the crystal as relaxed in r²SCAN", "program": "GPAW 26.7.0", "run_in": "GLLB-SC", "in_general": "Kuisma and colleagues' potential (2010) models exact exchange, and jumps when an electron is added. It runs self-consistently on the ground state's structure, in any antiferromagnetic order, without spin–orbit coupling. Against measured gaps (Tran and Blaha's list, 2017), at measured cells, ours err by 0.35 eV without bias for 29 common s–p semiconductors. They average 0.8 eV too high for 19 wide-gap insulators, and 0.9 too low for four copper(I) compounds. GPAW gives the levels and the discontinuity, and our own scripts find the band edges. Any check in JDFTx uses pseudopotentials from an atomic solver of our own, since it can't read GPAW's files."}, "values": {"band_gap_in_GLLB-SC_in_eV": 2.64, "excess_of_the_least_direct_gap_over_the_band_gap_in_GLLB-SC_in_eV": 0.19}, "structure": {"cell": {"a": 3.873, "b": 10.261, "c": 10.296}, "sites": [["Ta", "4c", 0, 0.1968, 0.25], ["Ta", "8f", 0, 0.1333, 0.56], ["N", "4c", 0, 0.763, 0.25], ["N", "8f", 0, 0.047, 0.1188], ["N", "8f", 0, 0.3079, 0.0741]], "relaxed_in": "r²SCAN", "starting_structure": "a measured one from the Crystallography Open Database"}, "notes_on_the_results": {"notes": ["Band gap in GLLB-SC, by GPAW, on the structure that r²SCAN gave: 2.64 eV, indirect, from a point near k = (0.29, 0, 0) to the zone-boundary point k = (0, 1, 0). The least direct gap is 2.83 eV, at a point near k = (0, 0.37, 0). Here k is in the reciprocal axes of the conventional cell.", "The Kohn–Sham levels lie 2.04 eV apart, and the derivative discontinuity raises the empty ones by 0.59 eV.", "Band gap in r²SCAN itself, by our DFT code in the ground state: 1.60 eV, indirect, from a point near k = (0.29, 0, 0) to the zone-boundary point k = (0, 1, 0)."]}, "run_times": {"this_calculation": ["GPAW, GLLB-SC ground state and band-edge search (16 atoms, 48 k-points): 5.3 min on 16 vCPUs (Intel Xeon)."]}}